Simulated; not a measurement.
{"material": "6 layers of BN, stacked as Ab Bc Ab Bc Ca Ab", "series": ["6 layers of BN: the stacking changes"], "method": "Plane-wave PAW DFT in VASP, with static nuclei and a dipole correction, for a free-standing stack. It's relaxed in r²SCAN+rVV10 at 550 eV and 15×15 k-points, and again in each of rev-vdW-DF2, optB86b-vdW and LDA, on that method's own lattice. The lattice is the lone layer's. HSE06-D3(BJ) gives single points on the r²SCAN+rVV10 structures, at 450 eV and 9×9 k-points. Levels are generalised Kohn–Sham ones, on the mesh and the lines of symmetry, or for HSE06 on its mesh and at the main method's edges and valleys. Spin–orbit coupling is left out unless it's named, and starts with spin were tried in r²SCAN+rVV10. Each layer's type of structure is assumed, and it may never have been made in that form. The stacking is chosen, and keeps its threefold symmetry. It needn't be the lowest. The FFT grids are set by hand, so that compared runs share them, and VASP warns wherever one is under its accurate size.", "definitions": "A stacking's letters are its planes' sites from the bottom, with capitals for the anions and a space between layers. Two layers are parallel if the sites run the same way from the first plane of each to its second. The binding energy is against the layers alone on the same lattice, per area of one interface, and a spacing is between the facing planes of atoms. The potential's step is the electrostatic potential in the vacuum above less that below, and so is positive where the dipole points up. An electron's vacuum level is that much higher below than above. The polarisation is the dipole per area, which is ε₀ times the step. The moved electrons are those that cross the middle of a gap as the layers are put together.", "known_errors": ["Against measurements, r²SCAN+rVV10's mean absolute error, as a share of their mean, is 16% for the steps of BN's and four dichalcogenides' parallel stacks of 2 to 6 layers (chiefly Wang et al., arXiv:2108.07659, and Cao et al., arXiv:2407.20303; 14 values, mostly too low; 18% in changes between like cases, with 13 of 16 the right way; mark met); 0.3% for hexagonal layers' lattice constants, against their bulk crystals' (11 values, mostly too high; 2.2% in changes between like cases, with 53 of 53 the right way; mark met); 1.6% for the distances between layers' middles, against their bulk crystals' (13 values, mostly too high; 3.4% in changes between like cases, with 67 of 67 the right way; mark met). The marks are our own, and were set beforehand.", "r²SCAN+rVV10's steps are 10% off measured ones in bilayers and 20% in thicker stacks, for BN and dichalcogenides. It puts MoS₂'s above those of WS₂, MoSe₂ and WSe₂, where the one study of all four puts it lowest.", "The LDA has no long-range dispersion. Its binding energies in an early sample of bilayers differ from r²SCAN+rVV10's by 34% (144 cases, mostly below, and 50% at worst).", "Band edges and gaps weren't checked against measurements. These methods' gaps, HSE06's included, are usually under a free layer's quasiparticle gap."], "layers": [{"layer": "BN", "structure": "a flat honeycomb", "r²SCAN+rVV10": {"own_lattice_constant_A": 2.498, "strain_percent": 0.0, "size_of_its_own_step_V": 0.0}}], "each_layer_against_the_one_below": ["parallel", "parallel", "parallel", "parallel", "parallel"], "lattice_constant_A": {"r²SCAN+rVV10": 2.498, "rev-vdW-DF2": 2.509, "optB86b-vdW": 2.51, "LDA": 2.489}, "binding_energy_meV_per_A2": {"r²SCAN+rVV10": 21.71, "LDA": 10.28}, "spacings_from_the_bottom_A": {"r²SCAN+rVV10": [3.276, 3.26, 3.259, 3.263, 3.277], "rev-vdW-DF2": [3.272, 3.258, 3.257, 3.261, 3.272], "optB86b-vdW": [3.258, 3.246, 3.246, 3.25, 3.258], "LDA": [3.227, 3.228, 3.229, 3.233, 3.228]}, "potential's_step_mV": {"r²SCAN+rVV10": 364.8, "rev-vdW-DF2": 416.7, "optB86b-vdW": 431.2, "LDA": 446.4, "HSE06-D3(BJ)": 345.7}, "methods_agree_on_its_sign": "yes", "polarisation_pC_per_m": {"r²SCAN+rVV10": 3.23, "rev-vdW-DF2": 3.69, "optB86b-vdW": 3.818, "LDA": 3.953, "HSE06-D3(BJ)": 3.061}, "rise_of_the_mean_potential_at_the_atoms_from_each_layer_to_the_next_mV": {"r²SCAN+rVV10": [139.2, -114.5, 121.4, 122.2, 93.7], "rev-vdW-DF2": [157.1, -128.9, 136.5, 139.9, 108.0], "rev-vdW-DF2 with spin–orbit coupling": [157.1, -128.8, 136.5, 139.9, 108.0], "optB86b-vdW": [157.0, -133.2, 140.7, 144.8, 117.8], "LDA": [157.3, -136.7, 142.6, 147.8, 131.3], "HSE06": [130.7, -109.8, 115.6, 116.6, 90.0]}, "electrons_moved_up_across_each_gap_1e12_per_cm2": {"r²SCAN+rVV10": [-3.3, 3.27, -3.27, -3.2, -2.94]}, "gap_eV": {"r²SCAN+rVV10": 4.668, "rev-vdW-DF2": 4.022, "rev-vdW-DF2 with spin–orbit coupling": 4.022, "optB86b-vdW": 4.028, "LDA": 3.889, "HSE06": 5.414}, "valence_and_conduction_edges_against_the_vacuum_above_eV": {"r²SCAN+rVV10": [-5.728, -1.06], "rev-vdW-DF2": [-5.621, -1.599], "rev-vdW-DF2 with spin–orbit coupling": [-5.621, -1.599], "optB86b-vdW": [-5.576, -1.548], "LDA": [-5.689, -1.8], "HSE06": [-6.278, -0.863]}, "their_places": {"r²SCAN+rVV10": ["K, with 98%, 0%, 2%, 0%, 0% and 0% on the layers from the bottom", "M, with 0%, 1%, 7%, 23%, 40% and 29% on the layers from the bottom"], "rev-vdW-DF2 with spin–orbit coupling": ["K, with 98%, 0%, 2%, 0%, 0% and 0% on the layers from the bottom", "M, with 0%, 1%, 6%, 20%, 40% and 34% on the layers from the bottom"], "HSE06": ["K, with 98%, 0%, 2%, 0%, 0% and 0% on the layers from the bottom", "M, with 0%, 1%, 8%, 23%, 39% and 29% on the layers from the bottom"]}, "r²SCAN+rVV10_structure": {"cell_A": [[2.1632, -1.2489, 0.0], [2.1632, 1.2489, 0.0], [0.0, 0.0, 30.0]], "fractional_positions": {"N": "0.0000 0.0000 0.2277; 0.3333 0.3333 0.3370; 0.0000 0.0000 0.4457; 0.3333 0.3333 0.5543; 0.6667 0.6667 0.6630; 0.0000 0.0000 0.7723", "B": "0.3333 0.3333 0.2278; 0.6667 0.6667 0.3370; 0.3333 0.3333 0.4457; 0.6667 0.6667 0.5543; 0.0000 0.0000 0.6631; 0.3333 0.3333 0.7723"}}, "run_times": ["r²SCAN+rVV10 relaxation in VASP, 3 runs (2 atoms): 38 to 73 s each on 8 vCPUs (AMD EPYC).", "r²SCAN+rVV10 relaxation in VASP (12 atoms): 829 s on 16 vCPUs (AMD EPYC).", "r²SCAN+rVV10 single point and bands in VASP (12 atoms): 168 s on 32 vCPUs (AMD EPYC).", "rev-vdW-DF2 relaxation in VASP, 2 runs (2 atoms): 42 to 56 s each on 8 vCPUs (AMD EPYC).", "rev-vdW-DF2 relaxation in VASP (12 atoms): 345 s on 16 vCPUs (Intel Xeon).", "rev-vdW-DF2 single point and bands in VASP (12 atoms): 116 s on 16 vCPUs (AMD EPYC).", "rev-vdW-DF2 single point and bands with spin–orbit coupling in VASP (12 atoms): 574 s on 32 vCPUs (AMD EPYC).", "optB86b-vdW relaxation in VASP, 2 runs (2 atoms): 42 to 58 s each on 8 vCPUs (AMD EPYC).", "optB86b-vdW relaxation in VASP (12 atoms): 330 s on 16 vCPUs (AMD EPYC).", "optB86b-vdW single point and bands in VASP (12 atoms): 108 s on 16 vCPUs (Intel Xeon).", "LDA relaxation in VASP, 2 runs (2 atoms): 17 to 36 s each on 8 vCPUs (AMD EPYC).", "LDA relaxation in VASP (12 atoms): 339 s on 16 vCPUs (AMD EPYC).", "LDA single point and bands in VASP (12 atoms): 116 s on 16 vCPUs (AMD EPYC).", "r²SCAN+rVV10 single points with spin in VASP (12 atoms): 590 s on 16 vCPUs (AMD EPYC).", "r²SCAN+rVV10 single points of the layers, together and alone, in VASP (12 atoms): 466 s on 16 vCPUs (AMD EPYC).", "HSE06-D3(BJ) single point in VASP (12 atoms): 265 s on 32 vCPUs (AMD EPYC)."]}